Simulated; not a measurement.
{"subject": "Diffusion of one Zn adatom on Mo(100)", "series": ["Adatoms on Mo(100), in which the adatom changes", "Zn adatoms on metals' bcc (100) faces, in which the substrate's metal changes"], "substrate": "The cell has Mo₉₆ and one adatom, in 12.52 × 12.52 Å at 90°, and is 23.3 Å high. It was cut from the bcc crystal (a = 3.130 Å in PBEsol), and its lowest 32 atoms are held. The clean slab was relaxed in each semilocal method, also from one random shake, which found nothing lower by over 0.02 eV. No other reconstruction was tried, whatever the real face does.", "method": {"PBEsol": "Plane-wave PAW in the DFT code, with a cutoff of 420 eV (the middle of a smooth one), 3 × 3 k-points centred on Γ, Gaussian smearing of 0.15 eV extrapolated to zero, and a dipole correction. Sites and saddles were run without spin, unless a test of each found a lower magnetic state. Each site and saddle is converged to 0.03 eV/Å on DFT's own forces, and each saddle's DFT curvature along its path is negative or nearly zero, unless a doubt says otherwise. Forces had an SCF tolerance of 1e-6 eV an atom, which is looser than the default. Each energy had the default, and the program's search for lower electronic states. In a magnetic slab that search keeps the order of the slab's moments.", "r²SCAN+rVV10": "Converged in the same way at its own lattice constant (+0.4%), with a cutoff of 450 eV. Its points began at PBEsol's, and it had no search of its own for other sites or paths.", "RPBE": "Converged in the same way at its own lattice constant (+1.4%), with a cutoff of 420 eV. Its points began at PBEsol's, and it had no search of its own for other sites or paths.", "search": "The learned potential PET-MAD-S v1.6.0, corrected to this case's 62 PBEsol points, proposed the structures. From 9 unlike places it found 1 site and traced 3 paths between sites, and 4 exchanges with one surface atom, of which DFT followed the lowest if it came within about 0.6 eV of the hops. Every energy here is DFT's, but which sites a saddle joins, and the stability of each point in other directions, rest on that corrected potential.", "left_out": "The energies have no zero-point or thermal part, and no spin–orbit coupling. The cell is neutral, and the surface has no defects but those named."}, "known_errors": ["Against 87 measured barriers on flat faces, mostly of metals, r²SCAN+rVV10's median error is 26% (0.08 eV), more often too high than too low, which misses our mark of 20%. Between cases that share an adatom or a substrate and differ by over 0.1 eV, it has the right order in 169 of 186 pairs, with a mean error of 47% of the mean difference. The measurements have errors too, and those of different laboratories sometimes differ severalfold. On the 67 that all three have, the median errors are 25% in r²SCAN+rVV10, 26% in PBEsol and 19% in RPBE.", "Against 26 measured adsorption energies of metal atoms, nearly all on metals, r²SCAN+rVV10's median error is 26% (0.53 eV; always guessing the measured median gives 15%), and it binds too strongly in 21. That misses our mark of 10%.", "A harder search from other starts, begun on another potential, was made for 24 random cases of this sort. It changed none of 31 barriers by over 0.03 eV, and 2 more had a value in only one of the searches. Rearranged structures are only met by chance, and it met one over 0.1 eV below the usual search's lowest in 1 of those cases. In one its lowest site was 1.6 eV (20%) higher.", "In 15 random cases on flat metals, two more layers with a finer k-mesh and more vacuum changed barriers by a mean of 0.01 eV (2% of their mean size) and at most 0.03 eV, and adsorption energies by a mean of 0.04 eV (1% or less of their mean size) and at most 0.14 eV. In 1 case the larger cell gave no barrier. In one more the two cells' lowest sites were unlike structures, 2.8 eV apart.", "In 11 random cases on flat metals, a wider cell changed barriers by a mean of 0.01 eV (3% of their mean size) and at most 0.07 eV, and adsorption energies by a mean of 0.04 eV (1% of their mean size) and at most 0.11 eV. In one more the two cells' lowest sites were unlike structures, 1.1 eV apart."], "meanings": "An adsorption energy is from the clean slab and the free atom, and is negative where the atom binds. A barrier for hopping is the highest saddle on the lowest route that was found from the adatom's lowest site to a copy of it, less that site's energy. A structure counts as rearranged, and not as a site, if an atom of the slab has left its place, or if the adatom lies over 2 Å below where it would touch the slab from above (by covalent radii). In an exchange the adatom takes a surface atom's place, and that atom becomes the adatom. Its barrier also counts from the lowest site.", "doubts": ["Some of these results are doubtful; see the notes after them."], "energies_eV": {"barrier for hopping, in the easiest direction": {"PBEsol": 0.829, "r²SCAN+rVV10": 0.77, "RPBE": 0.586}, "barrier for exchange with a surface atom": {"PBEsol": 1.315, "r²SCAN+rVV10": 1.431, "RPBE": 1.256}, "adsorption energy": {"PBEsol": -2.391, "r²SCAN+rVV10": -2.421, "RPBE": -1.515}}, "agreement_between_methods": ["The barrier for hopping spans 0.243 eV among these 3 methods, or 33% of their mean size.", "The adsorption energy spans 0.906 eV among these 3 methods, or 43% of their mean size.", "Of the easiest hop and exchange, the easiest hop is lower in PBEsol, r²SCAN+rVV10 and RPBE.", "They agree on the sign of each energy that more than one of them gives."], "rates_per_second": {"about": "At 25, 100, 250 and 400 °C, for crossing one copy of that saddle from the site that its barrier counts from, by transition-state theory with no tunnelling or recrossing. Every method takes PBEsol's prefactors, which treat the adatom alone, on a held slab, as a quantum harmonic oscillator. The prefactors haven't been checked against measurements, and an error of 0.1 eV in a barrier changes a rate 49-fold at 25 °C and 5.6-fold at 400 °C.", "hopping, in the easiest direction": {"prefactor": "5.0e12, 4.9e12, 4.9e12, 4.9e12 (from vibrations of 3.9, 4.0 and 4.5 THz at the site, and 3.5 and 4.0 THz across the saddle)", "PBEsol": "4.8e-2, 3.1e1, 5.1e4, 3.0e6", "r²SCAN+rVV10": "4.8e-1, 2.0e2, 1.9e5, 8.4e6", "RPBE": "6.2e2, 6.0e4, 1.1e7, 2.0e8", "fastest_over_slowest": "1.3e4, 1.9e3, 2.2e2, 66"}, "exchange with a surface atom": {"prefactor": "5.0e12, 4.9e12, 4.9e12, 4.9e12 (assumed to be that for hopping in the easiest direction, so these rates may be tenfold off or more)", "PBEsol": "2.9e-10, 8.6e-6, 1.1e0, 7.0e2", "r²SCAN+rVV10": "3.2e-12, 2.3e-7, 8.0e-2, 9.4e1", "RPBE": "2.9e-9, 5.4e-5, 3.9e0, 1.9e3", "fastest_over_slowest": "9.1e2, 2.3e2, 49, 20"}}, "routes_in_PBEsol": {"barrier for hopping, in the easiest direction": "Routes of this height span the whole plane. On the corrected potential one of them has 2 moves, of 3.2 and 3.2 Å, and advances by (-3.1, 3.1) Å.", "barrier for exchange with a surface atom": "On the corrected potential the Mo atom that is pushed out ends 4.7 Å from where the adatom was."}, "sites_and_saddles_in_PBEsol": {"lowest site": {"place": "a fourfold hollow", "nearest_neighbours_A": "1 Mo at 2.65, 3 Mo at 2.68, 1 Mo at 2.76", "height_over_the_clean_slab's_outermost_atom_A": 1.36, "most_displaced_atom_of_the_slab": "Mo, by 0.27 Å", "adatom's_Bader_charge_e": -0.29, "adatom's_Hirshfeld_moment_muB": 0.0, "change_in_the_work_function_eV": 0.06, "atoms_around_the_adatom_A": "Zn 0.00 0.00 0.00; Mo 1.61 1.61 -1.37; Mo -1.63 -1.63 -1.36; Mo -1.67 1.61 -1.34; Mo 1.61 -1.67 -1.34; Mo -0.02 -0.02 -2.76; Mo -0.02 3.11 -2.76; Mo 3.11 -0.02 -2.76; Mo -0.03 -3.13 -2.77; Mo -3.13 -0.03 -2.77"}, "saddle of the hop": {"energy_over_the_lowest_site_eV": 0.829, "place": "a bridge", "nearest_neighbours_A": "2 Mo at 2.60", "height_over_the_clean_slab's_outermost_atom_A": 1.9, "most_displaced_atom_of_the_slab": "Mo, by 0.45 Å", "adatom's_Bader_charge_e": -0.09, "adatom's_Hirshfeld_moment_muB": 0.0, "change_in_the_work_function_eV": -0.02, "adatom's_rough_share_of_the_motion_along_the_path": 0.98, "atoms_around_the_adatom_A": "Zn 0.00 0.00 0.00; Mo 0.13 1.78 -1.88; Mo -0.13 -1.79 -1.88; Mo 1.55 -0.01 -3.33; Mo -1.55 0.01 -3.33; Mo 2.92 1.43 -1.87; Mo -2.92 -1.43 -1.87; Mo 3.22 -1.43 -1.90; Mo -3.22 1.43 -1.90"}, "saddle of the exchange": {"energy_over_the_lowest_site_eV": 1.315, "nearest_neighbours_A": "1 Mo at 2.57, 1 Mo at 2.63, 2 Mo at 2.78", "height_over_the_clean_slab's_outermost_atom_A": 0.73, "most_displaced_atom_of_the_slab": "Mo, by 1.56 Å, with its neighbours 1 Mo at 2.34, 2 Mo at 2.56 Å", "adatom's_Bader_charge_e": -0.21, "adatom's_Hirshfeld_moment_muB": 0.0, "change_in_the_work_function_eV": 0.05, "adatom's_rough_share_of_the_motion_along_the_path": 0.47, "atoms_around_the_adatom_A": "Zn 0.00 0.00 0.00; Mo -0.88 -0.89 -2.24; Mo 1.87 1.86 -0.04; Mo -2.56 0.80 -0.72; Mo 0.80 -2.57 -0.72; Mo -0.77 2.25 -2.07; Mo 2.26 -0.78 -2.07; Mo -2.27 -2.27 -0.75; Mo 0.73 0.72 -3.73; Mo 2.35 2.34 -2.28; Mo 0.64 4.02 -0.67; Mo 4.03 0.63 -0.67"}, "end of the exchange": {"nearest_neighbours_A": "1 Mo at 2.74, 1 Mo at 2.75, 3 Mo at 2.76, 2 Mo at 3.02, 2 Mo at 3.04, 1 Mo at 3.20", "height_over_the_clean_slab's_outermost_atom_A": 0.21, "most_displaced_atom_of_the_slab": "Mo, by 2.70 Å, with its neighbours 1 Mo at 2.35, 2 Mo at 2.48 Å", "place": "in the place of the atom that it pushed out", "adatom's_Bader_charge_e": -0.1, "adatom's_Hirshfeld_moment_muB": 0.0, "change_in_the_work_function_eV": -0.22, "atoms_around_the_adatom_A": "Zn 0.00 0.00 0.00; Mo -1.57 -1.57 -1.60; Mo 1.54 1.54 -1.68; Mo 1.75 1.76 1.20; Mo 1.55 -1.61 -1.63; Mo -1.61 1.55 -1.63; Mo 0.12 3.02 -0.17; Mo 3.02 0.12 -0.17; Mo -0.02 -3.03 -0.25; Mo -3.03 -0.02 -0.25; Mo -0.01 -0.01 -3.20"}}, "clean_surface": {"work_function_eV": {"PBEsol": 4.1, "r²SCAN+rVV10": 4.1, "RPBE": 3.81}, "top_layer's_d_band_centre_from_the_Fermi_level_eV": {"PBEsol": {"Mo": -0.02}}, "largest_Hirshfeld_moment_of_an_atom_muB": {"PBEsol": 0.0, "r²SCAN+rVV10": 0.69, "RPBE": 0.0}}, "free_atom": {"moment_muB": {"PBEsol": 0.0, "r²SCAN+rVV10": 0.0, "RPBE": 0.0}}, "notes_on_the_results": {"doubts": ["At the saddle of the hop an atom far from the adatom has moved by 0.4 Å, so its energy probably depends on the cell's size.", "At the end of the exchange an atom far from the adatom has moved by 0.4 Å, so its energy probably depends on the cell's size.", "The clean slab is magnetic in r²SCAN+rVV10 (up to 0.69 μB on an atom), but not in PBEsol and RPBE. That magnetism may be an error of the functional, which its values then carry."]}, "run_times": ["r²SCAN+rVV10 relaxation of a bulk metal in the DFT code (1 atoms): 9 s on 8 vCPUs (AMD EPYC).", "r²SCAN+rVV10 relaxation of a clean slab (96 atoms): 3,451 s on 16 vCPUs (AMD EPYC).", "PBEsol relaxation of a bulk metal in the DFT code (1 atoms): 7 s on 8 vCPUs (AMD EPYC).", "PBEsol relaxation of a clean slab, 2 runs (96 atoms): 278 to 531 s each on 16 vCPUs (AMD EPYC).", "search for sites and paths on the learned potential PET-MAD-S v1.6.0 (97 atoms): 214 s on 8 vCPUs (Intel Xeon).", "PBEsol single points that steer the search in the DFT code, 7 runs (97 atoms): 10 to 17 s each on one H100.", "search for sites and paths on the learned potential PET-MAD-S v1.6.0, corrected to the DFT points so far, 8 runs (97 atoms): 219 to 691 s each on 8 vCPUs (AMD EPYC, Intel Xeon).", "PBEsol points that settle a minimum, and its search for lower states, in the DFT code, 4 runs (97 atoms): 46 to 94 s each on one H100.", "PBEsol points that settle a saddle, and its search for lower states, in the DFT code, 5 runs (97 atoms): 50 to 132 s each on one H100.", "PBEsol single point of a clean slab, with the search for lower states, in the DFT code (96 atoms): 424 s on 16 vCPUs (AMD EPYC).", "PBEsol states of a free atom in the DFT code (1 atoms): 11 s on 8 vCPUs (AMD EPYC).", "PBEsol single points for the adatom's vibrations in the DFT code, 4 runs (97 atoms): 24 to 29 s each on one H100.", "r²SCAN+rVV10 single point of a clean slab, with the search for lower states, in the DFT code (96 atoms): 1,305 s on 16 vCPUs (AMD EPYC).", "r²SCAN+rVV10 states of a free atom in the DFT code (1 atoms): 23 s on 8 vCPUs (AMD EPYC).", "r²SCAN+rVV10 points that settle a saddle, and its search for lower states, in the DFT code, 4 runs (97 atoms): 98 to 178 s each on one H100.", "r²SCAN+rVV10 points that settle a minimum, and its search for lower states, in the DFT code (97 atoms): 108 s on one H100.", "RPBE relaxation of a bulk metal in the DFT code (1 atoms): 7 s on 8 vCPUs (AMD EPYC).", "RPBE relaxation of a clean slab, 2 runs (96 atoms): 254 to 824 s each on 16 vCPUs (AMD EPYC).", "RPBE single point of a clean slab, with the search for lower states, in the DFT code (96 atoms): 613 s on 16 vCPUs (AMD EPYC).", "RPBE states of a free atom in the DFT code (1 atoms): 7 s on 8 vCPUs (AMD EPYC).", "RPBE points that settle a saddle, and its search for lower states, in the DFT code, 4 runs (97 atoms): 64 to 167 s each on one H100.", "RPBE points that settle a minimum, and its search for lower states, in the DFT code (97 atoms): 71 s on one H100."]}